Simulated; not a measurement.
{"formula": "Na2ZnS2", "space_group": "Ibam", "property": "spin–orbit splittings at the band edges", "method": {"name": "r²SCAN with spin–orbit coupling", "program": "dft", "known_error": "In our tests on 11 semiconductors with no atom heavier than tellurium, r²SCAN's split-off energies were typically 5% under the measured ones (in Carrier and Wei, arXiv:cond-mat/0403409), while its gaps are usually too narrow, and its spin splittings have had only one test against measurement (Sakano et al., arXiv:1205.3005)."}, "notes": ["The bands, and so the gap, were made self-consistent with spin–orbit coupling, with no atom moved.", "The crystal has an inversion, which with time reversal keeps every level twofold, so no band's spins are split.", "The remaining notes are on the crystal's structure and ground state.", "The gap in r²SCAN is typically 20 to 30% too narrow, by our tests."], "values": {"r²SCAN_gap_without_the_coupling_eV": 3.1, "r²SCAN_gap_with_the_coupling_eV": 3.09, "valence_top_at": "Γ", "conduction_bottom_at": "Γ", "valence_spin_splitting_meV": 0, "valence_spin_splitting_coefficient_α_eV_Å": 0, "conduction_spin_splitting_meV": 0, "conduction_spin_splitting_coefficient_α_eV_Å": 0}, "structure": {"cell": {"a": 6.377, "b": 11.155, "c": 5.863}, "sites": [["Na", "8j", 0.1532, 0.3578, 0], ["Zn", "4a", 0, 0, 0.25], ["S", "8j", 0.2136, 0.1116, 0]], "relaxed_in": "r²SCAN", "starting_structure": "a calculated one from the Materials Project"}, "ground_state": {"method": "r²SCAN", "program": "dft", "energy_above_hull_meV_per_atom": 10, "magnetic_order": "none"}, "notes_on_the_results": {"notes": ["Without the coupling, the valence edge at Γ has three levels within 125 meV. With it, the second pair of levels there lies 43 meV lower than the first, and the third 145 meV lower. The closest fit to one threefold level has a split-off energy of 61 meV. That doesn't count as a value, since unrelated levels can fit an energy so far under their spread by chance.", "Without the coupling, the conduction edge isn't a threefold level that lies clear of the other bands, so it gets no split-off energy."]}, "run_times": {"this_property": ["r²SCAN+SOC single point with band energies (10 atoms, 48 k-points, with a search for the band edges over many further k-points): 8 s on 16 vCPUs (AMD EPYC)."]}}